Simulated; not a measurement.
{"formula": "Pa2ScB6C3", "space_group": "P6/mmm", "property": "relaxed structure and formation energy", "method": {"name": "r²SCAN", "program": "dft", "known_error": "On compounds of Pa to Cm in our tests, with or without rVV10, it missed over 50 measured formation enthalpies by 0.07 to 0.08 eV per atom and 147 volumes by 2.2% on average. Its competing phases and elements may have used any of our builds. Put on one zero, their energies agreed within 0.13 meV per atom in nine of ten, but about one magnetic run in fifty ended in another state."}, "notes": ["A learned potential took the relaxation's first steps, and DFT finished it. No distortion of lower symmetry was looked for, except any that an order of spins or orbitals brings, so the crystal may be unstable against one.", "The values with spin–orbit coupling rest on a further run, with no atom moved and the spins started along c. All the others leave it out. With Pa to Cm we haven't tested the coupling's effect on the formation energy against measurement, and it can differ much between functionals and between programs.", "The hull is built from a list of measured and predicted phases of these elements, in the same method. Most of those were relaxed by a learned potential and then loosely by DFT, which in a few left the potential's cell as it was.", "In our tests the cohesive energies of 22 transition metals missed by 0.4 eV per atom on average, and a compound carries its elements' errors in proportion.", "In our tests the cohesive energies of Th to Cm missed by up to 1 eV per atom.", "The states at the Fermi level are averaged over about 0.1 eV.", "Our list of phases has no other structure of this formula, so none was compared.", "Few compounds of Pa have been made, so a missing competing phase is likelier than usual.", "Protactinium has no stable isotope, so this crystal is radioactive.", "DFT can miss strong correlation in the 5f bands of protactinium, so the real states at the Fermi level may be quite different."], "caution": "Some of these results are doubtful; see the notes after them.", "values": {"formation_energy_eV_per_atom": -0.662, "energy_above_hull_meV_per_atom": 0, "cohesive_energy_eV_per_atom": 7.06, "band_gap_eV": 0.0, "states_at_fermi_level_per_eV_per_atom": 0.48, "unenhanced_sommerfeld_coefficient_mJ_per_K2_per_mol_of_atoms": 1.12, "density_g_per_cm3": 7.9, "volume_Å3_per_atom": 10.65, "magnetic_order": "ferromagnetic", "kind_of_order_is_decided_in_this_method": false, "net_moment_μB_per_formula_unit": 0.32, "formation_energy_with_spin_orbit_eV_per_atom": -0.665, "band_gap_with_spin_orbit_eV": 0.0, "states_at_fermi_level_with_spin_orbit_per_eV_per_atom": 0.5, "dimensions_of_bonding": 3, "is_polar": false, "nearest_neighbours_Å": {"B–C": 1.5, "Sc–B": 2.47, "Pa–C": 2.56}, "neighbours": {"Pa": "6 C at 2.56 Å, 12 B at 2.97 Å, 5 Pa (2 at 3.46 and 3 at 3.77 Å) and 3 Sc at 3.77 Å", "Sc": "12 B at 2.47 Å, 2 Sc at 3.46 Å and 6 Pa at 3.77 Å", "B": "1 C at 1.50 Å, 2 B at 1.77 Å and 2 Sc at 2.47 Å", "C": "2 B at 1.50 Å (180° apart) and 4 Pa at 2.56 Å"}, "lowest_mixture_of_other_formulas": [{"formula": "PaBC", "space_group": "Cmcm", "share_of_atoms": 0.333, "formation_energy_eV_per_atom": -0.716, "structure_is_by_analogy": true}, {"formula": "PaB4", "space_group": "P4/mbm", "share_of_atoms": 0.278, "formation_energy_eV_per_atom": -0.643, "structure_is_by_analogy": true}, {"formula": "ScB2", "space_group": "P6/mmm", "share_of_atoms": 0.25, "formation_energy_eV_per_atom": -0.903, "structure_is_from": "the Materials Project"}, {"formula": "C", "share_of_atoms": 0.139}], "energy_above_that_mixture_meV_per_atom": -19}, "structure": {"cell": {"a": 6.53, "c": 3.461}, "sites": [["Pa", "2c", "1/3", "2/3", 0], ["Sc", "1a", 0, 0, 0], ["B", "6k", 0.2704, 0, 0.5], ["C", "3g", 0.5, 0, 0.5]], "relaxed_in": "r²SCAN", "before_relaxation": {"source": "a guess, made by putting other elements into another crystal's structure, and relaxing or resizing it with learned potentials", "space_group": "P6/mmm", "cell": {"a": 6.527, "c": 3.46}, "sites": [["Pa", "2c", "1/3", "2/3", 0], ["Sc", "1a", 0, 0, 0], ["B", "6k", 0.2705, 0, 0.5], ["C", "3g", 0.5, 0, 0.5]]}}, "notes_on_the_results": {"notes": ["Through its 6 C, Pa shares faces with 2 Pa, edges with 3 Pa, and corners with 6 Pa (Pa–C–Pa 180°). That count leaves out Sc and B.", "The formation energy is relative to tetragonal Pa, hcp Sc (ferromagnetic in r²SCAN, unlike the real metal; the moments lower that metal by about 40 meV per Sc atom), α-rhombohedral B and graphite.", "The relaxed crystal is itself among the listed phases, one built by analogy with a form of Th₂ScB₆C₃.", "The magnetic order is undecided, since the lowest states are too close to rank with confidence. DFT often gives a metal weak moments that the real one lacks, so this one's may not be real.", "The moments vanish in a run with spin–orbit coupling, so the magnetic order that is given may exist only without it."]}, "run_times": {"relaxation_and_ground_state": ["The learned potential PET-MAD, first guess at the structure, which DFT may not use (12 atoms): 10 s on 4 vCPUs (AMD EPYC).", "r²SCAN single point, 6 runs (12 atoms): from 5 s (360 k-points, light settings) to 26 s (360 k-points, spin-polarised, light settings) on 4 vCPUs (AMD EPYC), summing to 61 s.", "r²SCAN single point, 5 runs (spin-polarised): from 5 s to 21 s (both of those: 24 atoms, 180 k-points, light settings) on 16 vCPUs (AMD EPYC), summing to 55 s.", "r²SCAN relaxation (12 atoms, 396 k-points, 6 steps): 7 s on 16 vCPUs (AMD EPYC).", "r²SCAN single point with band energies (12 atoms, 896 k-points, bands at 158 k-points, spin-polarised): 16 s on 16 vCPUs (Intel Xeon).", "r²SCAN single point with density of states, 2 runs (12 atoms, 225 k-points, 1,800-point k-mesh for the density of states, spin-polarised): 7 to 9 s each on 16 vCPUs (AMD EPYC).", "r²SCAN+SOC single point with density of states (12 atoms, 225 k-points, 1,800-point k-mesh for the density of states): 19 s on 16 vCPUs (AMD EPYC).", "Together these used 35 vCPU-minutes."]}}